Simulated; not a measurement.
{"formula": "MnHfF6", "space_group": "C2/m", "property": "one free layer's structure and bands, and the energy to peel it off the crystal", "method": {"name": "r²SCAN+U+rVV10 (U = 1.7 eV on Mn), with HSE06 for the gap that is marked so", "program": "dft", "known_error": "Layers with moments or a Hubbard U are all but untested against measurement, and in our tests of r²SCAN+rVV10 on others its exfoliation energies lay within the wide scatter of measurements for three crystals and 35% under the one measurement for a fourth, the gaps of 11 monolayers were on average a fifth narrower than tunnelling spectra give on a substrate (which itself narrows them), and the ionisation energies of three dichalcogenides were within 0.15 eV of the usual values on a substrate, so that with the narrow gaps their affinities came out 0.4 to 0.6 eV too large, while wide-gap BN's ionisation energy was 1.5 eV too small. Those tests were all without HSE06."}, "notes": ["Here k is in the reciprocal vectors of the layer's cell.", "The layer's gap and levels depend on the Hubbard U, and on the program: in our tests on three such layers, two programs' gaps differed by 0.03 to 0.5 eV.", "The layer's other figures leave out spin–orbit coupling.", "The free layer keeps the order of spins that it has within the crystal, and no other was tried.", "The shortest contact between the crystal's layers is F–F.", "The layer was relaxed with about 14 Å of vacuum between its images, keeping its symmetry, and wasn't tested for distortions or unstable vibrations. Its cell is converged to about 0.3% by its stress, with any steps made between relaxations in fixed cells.", "The space group and the ground state are the bulk crystal's, as are the sizes of the errors in the later notes, though their warnings about the method hold for the layer too.", "The remaining notes are on the crystal's structure and ground state.", "In our tests on five chlorides and bromides, the gap in r²SCAN with a U was up to 1.5 eV too narrow. We have tested no fluoride, whose gap may be several eV too narrow.", "r²SCAN+U+rVV10 can choose the wrong magnetic order, or give one to a crystal that really has none."], "caution": "Some of these results are doubtful; see the notes after them.", "structure": {"free_layer": {"layer_group_in_its_standard_setting": "cmmm", "cell": {"a": 5.222, "b": 5.222, "gamma": 102.86}, "columns": ["element", "x", "y", "height_Å", "moment_within_its_sphere_μB"], "atoms": [["Mn", 0.0, 0.0, 0.0, 4.24], ["Hf", 0.5, 0.5, 0.0, 0.01], ["F", 0.265, 0.265, -1.296, 0.03], ["F", 0.735, 0.735, -1.296, 0.03], ["F", 0.2546, 0.7454, 0.0, 0.02], ["F", 0.7454, 0.2546, 0.0, 0.02], ["F", 0.265, 0.265, 1.296, 0.03], ["F", 0.735, 0.735, 1.296, 0.03]], "relaxed_in": "r²SCAN+U+rVV10 (U = 1.7 eV on Mn)"}, "bulk_crystal": {"cell": {"a": 5.224, "b": 8.192, "c": 5.22, "beta": 101.99}, "sites": [["Mn", "2a", 0, 0, 0], ["Hf", "2d", 0, 0.5, 0.5], ["F", "4i", 0.25, 0, 0.7418], ["F", "8j", 0.2319, 0.3424, 0.7375]], "relaxed_in": "r²SCAN+U+rVV10 (U = 1.7 eV on Mn)", "starting_structure": "a calculated one from the Alexandria database"}}, "values": {"exfoliation_energy_meV_per_Å2": 19.5, "exfoliation_energy_meV_per_atom": 65, "layer_band_gap_eV": 4.96, "layer_gap_is_direct": false, "layer_least_direct_gap_within_one_spin_eV": 5.23, "layer_valence_top_at": "k = (0.5, 0)", "layer_conduction_bottom_at": "Γ", "layer_band_gap_hse06_eV": 6.09, "layer_band_gap_with_spin_orbit_eV": 4.95, "layer_ionisation_energy_eV": 7.57, "layer_electron_affinity_eV": 2.62, "layer_magnetic_order": "ferromagnetic", "layer_net_moment_μB_per_formula_unit": 5.0, "layer_thickness_between_outermost_nuclei_Å": 2.59, "layer_strain_when_freed_percent": {"least": -0.9, "greatest": 0.6}, "layer_spacing_in_the_crystal_Å": 4.1, "shortest_contact_between_layers_Å": 2.81}, "ground_state": {"method": "r²SCAN+U+rVV10", "program": "dft", "energy_above_hull_meV_per_atom": 86, "magnetic_order": "ferromagnetic", "kind_of_order_is_decided_in_this_method": false}, "notes_on_the_results": {"notes": ["Where the edges lie is less sure than the gap, since other valleys may come close.", "In HSE06, by the DFT code, at the same positions and without spin–orbit coupling, the layer's gap is 6.09 eV. The crystal's gap in HSE06 is 5.87 eV.", "In the DFT code's r²SCAN+U+rVV10, the layer's gap is 4.95 eV with spin–orbit coupling and 4.96 eV without. The run with the coupling was started with the spins along the layer's normal.", "The remaining notes are on the crystal's structure and ground state.", "Another structure of this formula, one from the Materials Project in space group Fm-3m, lies 50 meV per atom below the crystal.", "The magnetic order is undecided, since the lowest states are too close to rank with confidence.", "The gap depends on the order: in r²SCAN+U+rVV10 and on the same k-points, another state, with opposed spins and no net moment, has a gap that is 0.38 eV wider."]}, "run_times": {"this_property": ["r²SCAN+U+rVV10 single point, 4 runs (8 atoms, spin-polarised): from 12 s to 17 s (both of those: 25 k-points, cell with vacuum) on 4 vCPUs (AMD EPYC), summing to 61 s.", "r²SCAN+U+rVV10 single point, 5 runs (8 atoms, 175 k-points, spin-polarised): 7 to 10 s each on 16 vCPUs (AMD EPYC), summing to 45 s.", "r²SCAN+U+rVV10 relaxation in a fixed cell, 5 runs (8 atoms, 25 k-points, spin-polarised, cell with vacuum): from 11 s to 15 s (both of those: 5 steps) on 16 vCPUs (AMD EPYC), summing to 62 s.", "r²SCAN+U+rVV10 single point with band energies, 4 runs (8 atoms, 25 k-points, spin-polarised, cell with vacuum): from 7 s (bands at 17 k-points) to 14 s (bands at 41 k-points) on 16 vCPUs (AMD EPYC), summing to 46 s.", "r²SCAN+U+rVV10 single point with band energies (8 atoms, 16 k-points, bands at 12 k-points, spin-polarised, cell with vacuum): 20 s on 4 vCPUs (AMD EPYC).", "HSE06 single point with band energies, 2 runs (8 atoms, spin-polarised): 20 s (63 k-points, bands at 7 k-points) and 22 s (16 k-points, bands at 2 k-points, cell with vacuum) on 16 vCPUs (AMD EPYC).", "r²SCAN+U+rVV10+SOC single point with band energies (8 atoms, 16 k-points, bands at 12 k-points, cell with vacuum): 14 s on 16 vCPUs (AMD EPYC).", "Together these used 61 vCPU-minutes."]}}